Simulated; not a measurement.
{"reaction": "RuCl → Ru + Cl", "what": "Loss of Cl from ruthenium monochloride as a radical, in the gas", "about": "Each species is calculated as one uncharged molecule in vacuum, in its lowest form found, whatever its form in a real solid, liquid or vapour. Molecules are chosen to fill series, and some have never been made.", "series": ["Loss of Cl from MCl as a radical, in the gas", "Loss of X from RuX as a radical, in the gas", "Loss of Cl from RuClₙ as a radical, in the gas"], "method": {"program": "The DFT code, in Gaussian basis sets, with all electrons and scalar relativity (X2C).", "structures": "Shapes, conformers and spins were searched with the learned potential OrbMol-v2. The lowest few of each spin were then relaxed in PBE0-D3(BJ), which also gave the harmonic vibrations. That used x2c-TZVPPall on C and H, and the energies' basis on other atoms.", "energies": "Single points on those structures, each with a search for lower electronic states, in x2c-TZVPPall (quadruple zeta from K on) with added diffuse functions, and with no counterpoise correction. Open shells are unrestricted, and so is a singlet where that lowers it. Each species has the spin that is lowest in ωB97M-V, which is the main method. ωB97M(2) is a double hybrid. Its second-order term can fail badly for a partly filled d shell, above all in the first row.", "CCSD(T)": "On restricted Hartree–Fock orbitals, in x2c-TZVPPall, plus MP2's change on going to x2c-QZVPPall with added diffuse functions. Hf to Hg instead have cc-pwCVTZ-PP and cc-pwCVQZ-PP, with core potentials. The valence is correlated, with any shells just under it, and the rest is frozen. It isn't extrapolated to a complete basis. Where CCSD(T)'s reference wasn't Hartree–Fock's lowest determinant, both runs of MP2 kept that reference, by maximum overlap. ", "thermal_terms": "An ideal gas at 1 bar, of rigid rotors with PBE0-D3(BJ)'s unscaled harmonic vibrations. The entropy of modes under about 100 cm⁻¹ is damped by Grimme's formula. Only one conformer counts, so entropies and free energies of floppy molecules are rough. All the methods share these terms, and the spin–orbit shift.", "charges_and_bond_orders": "Intrinsic charges and spin populations come from the DFT code's own form of intrinsic atomic orbitals, and bond orders are Wiberg–Mayer indices in similar orbitals.", "spin_orbit_coupling": "Only degenerate radicals' first-order lowering is counted, from their PBE0 orbitals, or for a free atom from the DFT code's built-in PBE atom."}, "check_against_measurements": "This reaction counts as unchecked, as the check had too few cases like it. On 30 measured transition metals' bond enthalpies (nearly all to F, Cl or methyl, and none of them to Zr or Hf), ωB97M-V is off by a mean of 18 kJ/mol (4.8%), and passes the marks that were set beforehand.", "check_of_the_search": "Of 139 random reactions that were searched again, with 2.5 times the effort and other random starts, 0 of 263 species and 2 of 32 saddles came out over 4 kJ/mol lower. The largest fall in a barrier was 41 kJ/mol (13%). The reaction enthalpies moved by a mean of 0.1 kJ/mol (0.04%). That leaves out 1 whose repeat hadn't ended.", "doubts": ["RuCl has a degenerate ground state, whose spin–orbit lowering (about 17 kJ/mol to first order) is treated only roughly, and may be missed in part or wholly. Every method shares that error.", "Ru has a degenerate ground state, whose spin–orbit lowering (about 17 kJ/mol to first order) is treated only roughly, and may be missed in part or wholly. Every method shares that error.", "Some of these results are doubtful; see the notes after them."], "products_less_reactants": {"enthalpy_at_298_K_kJ_per_mol": {"ωB97M-V": 370.2, "PBE0-D3(BJ)": 346.4, "r²SCAN-D4": 352.8, "ωB97M(2)": 348.9, "CCSD(T)": 340.0}, "agreement": "The 5 values agree on its sign. They span 30 kJ/mol, or 8% of ωB97M-V's.", "its_parts_kJ_per_mol": {"ωB97M-V electronic energy": 373.4, "spin–orbit shift": -3.9, "PBE0-D3(BJ) zero-point energy": -2.1, "heating to 298 K": 2.8}, "PBE0-D3(BJ)_entropy_at_298_K_J_per_mol_K": 101, "ωB97M-V_Gibbs_energy_at_1_bar_kJ_per_mol": {"298 K": 340, "500 K": 320, "700 K": 299}, "D3(BJ)_dispersion's_part_of_PBE0's_value_kJ_per_mol": 3.5}, "the_broken_bond_in_PBE0-D3(BJ)": {"ligand": "Cl", "distances_Å": {"Ru–Cl": 2.254}, "bond_order": 0.85, "relaxed_force_constant_N_per_m": 197, "ligand's_intrinsic_charge_e": -0.51, "ligand's_Bader_charge_e": -0.56, "electronic_energy_to_part_the_unrelaxed_fragments_kJ_per_mol": 348, "their_relaxation_afterwards_kJ_per_mol": {"the rest": 0, "the ligand": 0}}, "ceilings_on_the_rate": {"method": "A rough ceiling, as no path was searched: the equilibrium constant, times the rate at which the two products would rejoin if every collision of hard spheres 5 Å across did so, and at most kT/h. A barrier to rejoining, a change of spin or the need to line up makes the real rate lower, perhaps by powers of ten. It's the forward rate alone, in the high-pressure limit, so a small molecule at a reactor's pressure can be far slower, and a surface far faster. The rates aren't checked against measurements, and an error of 10 kJ/mol changes one 8-fold at 300 °C. The methods share their entropies, whose error can be tenfold too, and isn't in the spread.", "200 °C": {"log10_of_the_rate_per_s": {"ωB97M-V": -25.7, "PBE0-D3(BJ)": -23.1, "r²SCAN-D4": -23.8, "ωB97M(2)": -23.4, "CCSD(T)": -22.4}, "spread_across_methods_in_powers_of_ten": 3.3, "in_ωB97M-V": {"set_by": "the products' parting", "ΔH_kJ_per_mol": 371, "log10_of_the_prefactor_of_exp(−ΔH/RT)_per_s": 15.3}}, "300 °C": {"log10_of_the_rate_per_s": {"ωB97M-V": -18.6, "PBE0-D3(BJ)": -16.4, "r²SCAN-D4": -17.0, "ωB97M(2)": -16.7, "CCSD(T)": -15.8}, "spread_across_methods_in_powers_of_ten": 2.8, "in_ωB97M-V": {"set_by": "the products' parting", "ΔH_kJ_per_mol": 372, "log10_of_the_prefactor_of_exp(−ΔH/RT)_per_s": 15.3}}, "400 °C": {"log10_of_the_rate_per_s": {"ωB97M-V": -13.6, "PBE0-D3(BJ)": -11.8, "r²SCAN-D4": -12.3, "ωB97M(2)": -12.0, "CCSD(T)": -11.3}, "spread_across_methods_in_powers_of_ten": 2.3, "in_ωB97M-V": {"set_by": "the products' parting", "ΔH_kJ_per_mol": 372, "log10_of_the_prefactor_of_exp(−ΔH/RT)_per_s": 15.3}}}, "species": [{"species": "RuCl", "name": "ruthenium monochloride", "formula": "ClRu", "spin": "quartet", "⟨S²⟩_in_ωB97M-V": 3.757, "spins_tried": ["doublet", "quartet", "sextet"], "electronic_energies_of_other_low_spins_over_this_one_kJ_per_mol": {"broken-symmetry doublet (a mixture of spins, with ⟨S²⟩ = 1.74 in ωB97M-V)": {"ωB97M-V": 61.5, "PBE0-D3(BJ)": 63.8, "r²SCAN-D4": 59.2, "ωB97M(2)": 64.7}}, "starts_relaxed": {"by the learned potential": 30, "by DFT, until clearly higher": 3}, "in_PBE0-D3(BJ)": {"bonds_to_the_centre": [{"ligand": "Cl", "count": 1, "distances_Å": {"Ru–Cl": 2.254}, "bond_order": 0.85, "relaxed_force_constant_N_per_m": 197, "ligand's_intrinsic_charge_e": -0.51}], "centre's_charge_e": {"intrinsic": 0.51, "Bader": 0.56}, "centre's_intrinsic_spin_population": 2.94, "dipole_moment_D": 4.83, "highest_filled_level_eV": -6.01, "orbital_gap_eV": 3.17, "zero_point_energy_kJ_per_mol": 2.1, "entropy_at_298_K_J_per_mol_K": 251, "strongest_harmonic_infrared_bands_[cm⁻¹,km/mol]": [[357, 39]], "atoms_Å": "Ru 0.000 0.000 0.000; Cl 0.236 1.009 2.002"}}, {"species": "Ru", "name": "ruthenium atom", "formula": "Ru", "spin": "quintet", "⟨S²⟩_in_ωB97M-V": 6.004, "spins_tried": ["singlet", "triplet", "quintet"], "electronic_energies_of_other_low_spins_over_this_one_kJ_per_mol": {"broken-symmetry triplet (a mixture of spins, with ⟨S²⟩ = 3.00 in ωB97M-V)": {"ωB97M-V": 35.9, "PBE0-D3(BJ)": 72.1, "r²SCAN-D4": 78.3, "ωB97M(2)": 54.0}}, "in_PBE0-D3(BJ)": {"centre's_intrinsic_spin_population": 4.0, "dipole_moment_D": 0.0, "highest_filled_level_eV": -5.27, "orbital_gap_eV": 3.02, "zero_point_energy_kJ_per_mol": 0.0, "entropy_at_298_K_J_per_mol_K": 186, "atoms_Å": "Ru 0.000 0.000 0.000"}}, {"species": "Cl", "name": "chlorine atom", "formula": "Cl", "smiles": "[Cl]", "spin": "doublet", "⟨S²⟩_in_ωB97M-V": 0.752}], "notes_on_the_results": {"doubts": ["ωB97M-V's reaction energy is 30 kJ/mol above CCSD(T)'s 343 (both electronic), so the main value is unsure.", "The DFT code warned of RuCl in CCSD(T) (reference not lowest), so that method's value is less sure."]}, "run_times": ["search over shapes, conformers and spins, with the learned potential OrbMol-v2 (2 atoms): 13 s on 4 vCPUs (AMD EPYC).", "PBE0-D3(BJ) relaxations and vibrations, in the DFT code, 3 runs (1 to 2 atoms): 5 to 175 s each on 4 vCPUs (AMD EPYC, Intel Xeon).", "single points in four functionals, with PBE0's charges and bond orders, in the DFT code, 5 runs (1 to 2 atoms): 7 to 188 s each on 4 vCPUs (AMD EPYC, Intel Xeon).", "PBE0 single points without and with spin–orbit coupling, in the DFT code, 3 runs (1 to 2 atoms): 3 to 30 s each on 4 vCPUs (AMD EPYC).", "CCSD(T) in a triple-zeta basis, and MP2 in a quadruple-zeta one, in the DFT code, 4 runs (1 to 2 atoms): 4 to 106 s each on 4 vCPUs (AMD EPYC).", "PBE0-D3(BJ) single points of the two unrelaxed fragments, in the DFT code (1 atoms): 11 s on 4 vCPUs (AMD EPYC)."]}